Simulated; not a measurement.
{"formula": "LiN3", "space_group": "C2/m", "property": "point defect", "of": {"defect": "P on N's site", "site": ["N", "2d", 0, 0.5, 0.5]}, "method": {"name": "HSE06 supercell at one k-point, with the atoms held where r²SCAN left them after a search in PBEsol, and corrected for its size", "program": "VASP 6.6.1, with our DFT code for the band gap and the permittivities, and pydefect 0.10.1 for the correction", "known_error": "This sort of defect wasn't checked systematically, but donors' levels deeper than 0.1 eV were 0.3 eV from measured ones on average, and anion vacancies' 0.5 eV; it binds localised holes less deeply than our study in r²SCAN, by up to 2 eV in the widest gaps."}, "notes": ["An electron that might trap itself beside it wasn't sought. Only the nearest neighbours are listed, so longer bonds may be left out.", "The remaining notes are on the crystal's structure and ground state.", "r²SCAN makes azides too stable beside N₂. So an azide can seem stable though the real one would release energy by giving off N₂.", "The gap in r²SCAN is typically 20 to 30% too narrow, by our tests."], "caution": "Some of these results are doubtful; see the notes after them.", "structure": {"cell": {"a": 5.541, "b": 3.296, "c": 4.849, "beta": 105.03}, "sites": [["Li", "2a", 0, 0, 0], ["N", "2d", 0, 0.5, 0.5], ["N", "4i", 0.3849, 0, 0.2605]], "relaxed_in": "r²SCAN", "starting_structure": "a calculated one from the Materials Project"}, "values": {"host_band_gap_eV": 5.02, "stable_charges": [1, 0, -1, -2], "transition_levels": [{"charges": "+1/0", "above_valence_band_eV": 0.63, "below_conduction_band_eV": 4.39}, {"charges": "0/-1", "above_valence_band_eV": 2.83, "below_conduction_band_eV": 2.19}, {"charges": "-1/-2", "above_valence_band_eV": 4.4, "below_conduction_band_eV": 0.62}]}, "ground_state": {"method": "r²SCAN", "program": "our DFT code", "energy_above_hull_meV_per_atom": 52, "magnetic_order": "none"}, "notes_on_the_results": {"notes": ["Charges from +2 to −2 were calculated, in a supercell of 72 atoms whose images lie 9.7 Å apart. There, at one mean-value k-point, away from Γ, VASP relaxed 18 defect structures with PBEsol, and then, with r²SCAN, the best at each charge that the defect held. A relaxation stops, often at its first step in the second functional, once it is predicted to gain under 4 meV more in the first or 8 meV in the second, and that gain is counted. One that runs out of steps may have up to 50 meV left. The size correction (after Kumagai and Oba) uses a static permittivity of 6.6 to 13.4 by axis. Of two sites it is on the one that is lowest at a charge of 0, by 0.51 eV in PBEsol. Its other charges were started only there, and on another site its levels may differ.", "VASP then ran HSE06 on four of the defect's structures and on the perfect cell, with the atoms held. Those are the states that were stable in r²SCAN or might become so, and the hybrid hasn't tested any other charge. The valence-band top is the perfect cell's highest level, moved by r²SCAN's step from its k-point to the true top, and the gap of 5.0 eV is HSE06's by our DFT code.", "As the Fermi level rises through the gap, the defect's charge goes from +1 to 0, then −1, then −2. (+1/0) lies 0.63 eV above the valence-band top and 4.39 eV below the conduction-band bottom. (0/−1) lies 2.83 eV above the valence-band top and 2.19 eV below the conduction-band bottom. (−1/−2) lies 4.40 eV above the valence-band top and 0.62 eV below the conduction-band bottom.", "Counting from the valence-band top, the study from r²SCAN's energies, in the same gap, has (+1/0) at 1.22 eV; (0/−1) at 2.82 eV; (−1/−2) at 4.33 eV. That study's energy at a charge of +1 isn't plain r²SCAN's, whose self-interaction tends to spread a carrier. The trapped hole's energy is taken from its orbital, as calculated in the same structure without that carrier.", "At a charge of 0, it has 2 N at 1.51 Å, where N had 2 N at 1.17 Å, and lies 0.5 Å off the site, and one N atom has moved 0.7 Å towards the defect's site. At a charge of −1, with one unpaired electron and 78% of the atoms' spin on two N, it has 3 N at 1.53 to 1.74 Å, where N had 2 N at 1.17 Å, and lies 0.7 Å off the site, and one N atom has moved 0.7 Å towards the defect's site. At a charge of +1, with one unpaired electron and 59% of the atoms' spin on one N, it has 3 N at 1.53 to 1.86 Å, where N had 2 N at 1.17 Å, and lies 0.9 Å off the site. At a charge of −2, it has 2 N at 1.57 Å, where N had 2 N at 1.17 Å, and lies 0.5 Å off the site.", "At a charge of +1, HSE06 leaves a force of 1.3 eV/Å, net of any in the perfect cell, on an atom, so that state might gain up to some tenths of an eV by relaxing. With self-interaction taken out, the study in r²SCAN traps a hole 1.22 eV from the valence-band top, at a charge of +1. Methods can differ by half an eV or more on such a carrier, even on one structure.", "In the study in r²SCAN, the last electron at a charge of −2 is bound hardly more deeply, if at all, than one that traps itself in the perfect crystal, which gains 1.41 eV with its self-interaction avoided. So it may belong or pass to the host, and that charge may not be stable. HSE06 often makes so wide a gap too narrow, by a few tenths of an eV or, in the widest, by over 2 eV, so levels may lie further from one edge or both than is given, and one just inside the true gap may be missed."]}, "run_times": {"this_property": ["Our DFT code, r²SCAN single point (4 atoms, 196 k-points): 6 s on 4 vCPUs (Intel Xeon).", "Our DFT code, HSE06 single point with band energies (4 atoms, 147 k-points, bands at 6 k-points): 8 s on 16 vCPUs (Intel Xeon).", "Our DFT code, r²SCAN single point with band energies (4 atoms, 405 k-points, bands at 4 k-points): 9 s on 4 vCPUs (Intel Xeon).", "Our DFT code, r²SCAN DFPT Γ-point phonons, permittivity and Born charges with their ground state (4 atoms, 196 k-points, further k-points of its own for the field's response): 13 s on 4 vCPUs (AMD EPYC).", "pydefect, finite-size charge corrections, 29 runs: 2 to 4 s each on 4 vCPUs, summing to 74 s.", "Its runs, timed or not, include those on the perfect crystal, and the semilocal search for the defect's structures."]}}